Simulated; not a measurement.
{"formula": "Cs3ThU3Se8", "space_group": "R-3m", "property": "magnetic ground state among collinear orders", "method": {"name": "r²SCAN+rVV10", "program": "dft", "known_error": "On compounds of Ce, Yb and the actinides in our tests, it told rightly whether a magnet has a net moment or is an antiferromagnet in 29 of 41, and gave moments to 30 of 43 that have no magnetic order. Its competing phases and elements may have used any of our builds. Put on one zero, their energies agreed within 0.13 meV per atom in nine of ten, but about one magnetic run in fifty ended in another state."}, "notes": ["The moments are spins alone, and a site's is that within a sphere whose radius is about 0.4 of its atom's shortest bond.", "A label such as Se1 counts that element's sites, in the structure's order.", "The values with spin–orbit coupling rest on a further run, with no atom moved and the spins started along c. All the others leave it out. A small change in an actinide's spin doesn't show that the coupling matters little.", "A partly filled 5f shell has several states in r²SCAN, and a calculation can end in one that is up to 0.1 eV per atom above the lowest, with another gap and another ranking of the magnetic orders.", "The moments on uranium are the spins alone, without the orbital moment, which opposes the spin and is usually as large or larger. The real moments on uranium, and their order, may be quite different, or they may vanish.", "r²SCAN puts the filled 5f levels of uranium too high and the empty ones too low, which can close a gap.", "r²SCAN+rVV10 can give a metal moments that are too large, or that the real one lacks, and can choose the wrong order."], "caution": "Some of these results are doubtful; see the notes after them.", "structure": {"cell": {"a": 8.581, "c": 25.374}, "sites": [["Cs", "9d", 0.5, 0, 0.5], ["Th", "3a", 0, 0, 0], ["U", "9e", 0.5, 0, 0], ["Se", "6c", 0, 0, 0.2703], ["Se", "18h", 0.168, 0.832, 0.6037]], "relaxed_in": "r²SCAN+rVV10", "starting_structure": "a calculated one from the Alexandria database"}, "values": {"magnetic_order": "antiferromagnetic", "kind_of_order_is_decided_in_this_method": true, "net_moment_μB_per_formula_unit": 0.0, "site_moments_μB": {"Th": [0.07, -0.07], "U": [2.64, -2.64], "Se1": [0.05, -0.05]}, "with_spin_orbit": {"sizes_of_spin_moments_μB": {"U": 2.5}}, "without_it_on_the_same_k_points": {"sizes_of_spin_moments_μB": {"U": 2.64}}, "list_of_orders": [{"order": "the ground state's order (spins opposed in none of the U–U pairs at 4.28 Å and all at 8.84 Å)", "energy_meV_per_magnetic_atom": -10.5}, {"order": "parallel spins", "energy_meV_per_magnetic_atom": 0}, {"order": "spins opposed in 2/3 of the U–U pairs at 4.28 Å and 1/3 at 8.84 Å", "energy_meV_per_magnetic_atom": 6.7}, {"order": "spins opposed in 2/3 of the U–U pairs at 4.28 Å and 2/3 at 8.84 Å", "energy_meV_per_magnetic_atom": 13.8}]}, "ground_state": {"method": "r²SCAN+rVV10", "program": "dft", "energy_above_hull_meV_per_atom": 16}, "notes_on_the_results": {"notes": ["By their coarse meshes of k-points, the list's energies can be several meV off.", "Spins are parallel out to 8.58 Å, and opposed in all of the U–U pairs at 8.81 Å and in all at 9.80 Å. The spins form alternating (001) layers, 8.5 Å apart.", "This is the lowest state found from five collinear starts. The list's distances and energies, per U, are from rougher runs with fewer k-points, on the structure relaxed from parallel spins. With the two compared states relaxed and with the full k-points, this state lies 5.5 meV per U below parallel spins. The list leaves out the state without moments, which lies at +1723.", "In its magnetic order, a distortion shifts atoms by up to 0.01 Å, which is averaged out in the structure that is given.", "The ground state's bands, in r²SCAN+rVV10, touch or overlap only slightly, and that functional can close a real gap.", "Spin–orbit coupling takes the ground state's density of states at the Fermi level from 0.04 to 0.09 per eV per atom."]}}